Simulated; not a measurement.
{"formula": "Zr3NiIrPdAl3", "space_group": "P-6", "property": "optical response and colour of a metal", "method": {"name": "r²SCAN", "program": "dft", "known_error": "In our tests on 21 metals, its reflectance near 633 nm missed the measured one by 4 percentage points in the median, but by 19 to 28 in copper, TiN and AuAl₂, and in an earlier test by 38 in VN."}, "notes": ["The spectrum is that of independent particles, without local fields or spin–orbit coupling. The free electrons' damping isn't calculated, but taken as 0.1 eV. The transitions between bands are smeared by 0.1 eV, and their lifetimes, which would smooth peaks and dips, are left out.", "A reflectance is a flat surface's at normal incidence, and the colour is that of its mirror reflection in daylight. They and ε are means over polarisations. The film is free-standing and has that mean ε, and the sunlight is AM1.5G. The sphere is far smaller than the wavelength, and a value for a range is a mean over photon energy. The dip is the lowest clear local minimum from 390 to 750 nm, and its place is only rough.", "The lowest plasmon is taken as the first energy at which ε₁ rises through zero with an ε₂ under 2, or under 5 if that zero is sharp. The strongest peak of energy loss can lie far higher. Over 8 eV ε₁ often grazes zero, so the plasmon can be many eV wide, and another zero could have counted. Its energy hasn't been tested against measurement."], "caution": "Some of these results are doubtful; see the notes after them.", "values": {"unscreened_plasma_energy_of_free_electrons_eV": 2.98, "least_unscreened_plasma_energy_over_polarisations_eV": 1.03, "polarisation_of_plasmon_and_onset": "along c", "lowest_plasmon_eV": 16.61, "interband_onset_eV": null, "reflectance_percent": {"450 nm": 50, "550 nm": 59, "633 nm": 55, "650 nm": 55}, "permittivity_at_633_nm": {"ε1": 6.1, "ε2": 26}, "dip_in_reflectance": {"wavelength_nm": 650, "reflectance_percent": 54}, "interband_ε2": {"0.5 eV": 28, "0.75 eV": 23, "1 eV": 38, "1.25 eV": 42, "1.5 eV": 31, "2 eV": 26, "3 eV": 15, "5 eV": 10}, "colour_CIELAB": {"L*": 80, "a*": -5, "b*": 6, "C*": 7}, "sunlight_absorbed_by_an_opaque_piece_percent": 43, "daylight_through_a_10_nm_film_percent": 17, "width_of_hyperbolic_range_eV": 0.41, "absorption_of_a_small_sphere_in_water_um2_per_um3": {"400 to 700 nm": 13, "700 to 1350 nm": 3.9}, "mean_interband_ε2_from_800_to_2500_nm": 33}, "structure": {"cell": {"a": 7.154, "c": 3.444}, "sites": [["Zr", "3j", 0.0084, 0.4043, 0], ["Ni", "1a", 0, 0, 0], ["Ir", "1d", "1/3", "2/3", 0.5], ["Pd", "1f", "2/3", "1/3", 0.5], ["Al", "3k", 0.2468, 0.2444, 0.5]], "relaxed_in": "r²SCAN", "starting_structure": "a calculated one from the Open Quantum Materials Database"}, "ground_state": {"method": "r²SCAN", "program": "dft", "energy_above_hull_meV_per_atom": 0, "magnetic_order": "none"}, "notes_on_the_results": {"notes": ["The free electrons' plasma energy is 2.98 eV (1.0 across c and 5.0 along c). The plasmon is given for light polarised along c, where the crystal conducts best. That polarisation's ε₁ first rises through zero at 1.03 eV, but with an ε₂ of 24 that is too damped to count as a plasmon. The lowest zero that is sharp, or has little loss, is the plasmon at 16.61 eV.", "Up to 8 eV, the mean ε₂ of the transitions between bands has a local peak of 42 at 1.2 eV. For light polarised along c, the ε₂ of the transitions between bands is already over 1 at 0.3 eV, the lowest energy that is looked at, so no onset is given. A clear window, in which it stays under 1 just above the plasmon, is looked for only where the plasmon lies under 5 eV.", "The absorption of a small sphere of it in water has no strong, clear peak between 0.5 and 5 eV, but rises to 51 μm² per μm³ by 5 eV. The sphere's plasmon needs ε₁ near −3.5 and a small ε₂.", "From 0.3 eV, the lowest energy that is looked at, to 0.71 eV the crystal is hyperbolic: ε₁ is negative for one polarisation and positive for another, and in both larger in size than ε₂. The loss matters least at 0.30 eV, where ε is 42 + 22i across c and −196 + 123i along c. Its upper end is set by the negative ε₁, and just beyond it ε is −24 + 24i along c.", "Its free electrons move almost only along one direction. Such a metal often opens a gap by a Peierls distortion, which needs a larger cell or less symmetry than the relaxation allows."]}, "run_times": {"this_property": ["r²SCAN single point with independent-particle optics (9 atoms, 468 k-points, 127 bands, k·p interpolation between the k-points): 99 s on 4 vCPUs (AMD EPYC)."]}}